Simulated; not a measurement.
{"formula": "Ba2PtHfO6", "space_group": "Fm-3m", "property": "band gap", "method": {"name": "HSE06, without phonons or spin–orbit coupling, but for the values that name the coupling", "program": "dft", "known_error": "We have no test on such crystals, and in our tests on nine compounds of Pd, Pt or Ir without moments, none an oxide, fluoride or chloride, HSE06 missed the measured gap by 0.3 eV on average, either way."}, "notes": ["If this gap lies between the filled and the empty d levels of Pt, excitations within that shell can absorb light far below it.", "The change that spin–orbit coupling makes to the gap is from HSE06 made self-consistent with it."], "values": {"band_gap_eV": 3.45, "gap_type": "direct", "valence_top_at": "X", "conduction_bottom_at": "X", "least_direct_gap_eV": 3.45, "band_gap_with_spin_orbit_eV": 3.36, "gap_type_with_spin_orbit": "indirect, but nearly direct", "least_direct_gap_with_spin_orbit_eV": 3.38}, "structure": {"cell": {"a": 8.187}, "sites": [["Ba", "8c", 0.25, 0.25, 0.25], ["Pt", "4a", 0, 0, 0], ["Hf", "4b", 0.5, 0.5, 0.5], ["O", "24e", 0.2474, 0, 0]], "relaxed_in": "r²SCAN", "starting_structure": "a calculated one from the Alexandria database"}, "ground_state": {"method": "r²SCAN", "program": "dft", "energy_above_hull_meV_per_atom": 0, "band_gap_eV": 2.11, "band_gap_with_spin_orbit_eV": 2.01, "magnetic_order": "none"}, "notes_on_the_results": {"notes": ["The conduction bands are as low at Γ, to within 0.01 eV."]}, "run_times": {"this_property": ["HSE06 single point (10 atoms, 4×4×4 k-mesh): 16 s on 16 vCPUs (AMD EPYC).", "HSE06 single point with band energies (10 atoms, 3×3×3 k-mesh, bands at 1 k-point): 7 s on 16 vCPUs (AMD EPYC).", "HSE06+SOC single point with band energies (10 atoms, 3×3×3 k-mesh, bands at 1 k-point): 47 s on 16 vCPUs (AMD EPYC).", "Together these used 19 vCPU-minutes."]}}